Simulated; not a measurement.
{"formula": "Sc2HfCo", "space_group": "Pnma", "property": "plasma frequency and Fermi velocity", "method": {"name": "r²SCAN", "program": "The DFT code and BoltzTraP2 26.3.1", "known_error": "In our tests on 28 metals, its plasma frequencies missed the measured ones by 13% in the median and were mostly too high, most of all in the magnets Fe and FeSn, at 1.7 and 2.6 times the measured."}, "notes": ["BoltzTraP2 interpolated the bands from 312 irreducible k-points. The sums over the Fermi surface are at 300 K, without spin–orbit coupling. The plasma frequency is Drude's, unscreened. All electrons are taken to have one mean free path λ, which isn't calculated. Correlations that make electrons heavier are left out.", "The remaining notes are on the crystal's structure and ground state.", "r²SCAN puts the magnetic metals Cr, Fe and Co too low in energy beside many of their compounds, so one that has been made can seem unstable, most of all where that element is among its competing phases."], "structure": {"cell": {"a": 6.259, "b": 8.786, "c": 5.778}, "sites": [["Sc", "8d", 0.1808, 0.0631, 0.1817], ["Hf", "4c", 0.0392, 0.25, 0.6268], ["Co", "4c", 0.3973, 0.25, 0.4682]], "relaxed_in": "r²SCAN", "starting_structure": "a calculated one from the Alexandria database"}, "values": {"plasma_frequency_eV": 2.08, "rms_fermi_velocity_1e5_m_per_s": 1.84, "resistivity_times_mean_free_path_1e-16_ohm_m2": 22.9, "lowest_plasma_frequency_eV": 1.6, "highest_plasma_frequency_eV": 2.54, "resistivity_times_mean_free_path_along_best_axis_1e-16_ohm_m2": 16.3, "resistivity_times_mean_free_path_along_worst_axis_1e-16_ohm_m2": 33.2}, "ground_state": {"method": "r²SCAN", "program": "dft", "energy_above_hull_meV_per_atom": 94, "magnetic_order": "none"}, "notes_on_the_results": {"notes": ["The plasma frequency is 2.54 eV along a, 1.99 along c and 1.60 along b, with a root mean square of 2.08. On their own k-mesh, these sums have 0.97 states per eV and atom at the Fermi level.", "The resistivity times λ is 16.3 × 10⁻¹⁶ Ω m² along a, 25.3 along c and 33.2 along b, with a harmonic mean of 22.9."]}, "run_times": {"this_property": ["r²SCAN single point with band energies, 5 runs (16 atoms, 150 k-points): from 23 s (bands at 54 k-points) to 89 s (bands at 320 k-points) on 16 vCPUs (Intel Xeon), summing to 4.8 min.", "BoltzTraP2, band interpolation and Boltzmann transport, 3 runs (16 atoms): from 3 s (11 bands, 54 irreducible k-points) to 4 s (12 bands, 312 irreducible k-points) on 4 vCPUs (AMD EPYC), summing to 10 s.", "Together these used 77 vCPU-minutes."]}}